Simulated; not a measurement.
{"material": "PtTeS on WSeTe", "family": "stacked monolayers of transition-metal dichalcogenides", "design": {"first": "WSeTe", "second": "PtTeS"}, "what": "The band offsets of one monolayer on another. The barrier for an electron is the second sheet's conduction edge less the first's, and for a hole the first's valence edge less the second's. Where a sheet's two faces are of different elements, the one named last faces the other sheet. A polar sheet's free structure may be given either way up. No sheet's stability was tested. Structures are Cartesian, in Å.", "method": "Each free sheet is relaxed in r²SCAN+rVV10 within its structure type, after a rough relaxation in PBEsol. Its band edges against the vacuum are HSE06's, with r²SCAN's shift by spin–orbit coupling. A slightly strained common cell, relaxed in r²SCAN+rVV10, adds the dipole that joining makes. It stands for a twisted or incommensurate stack, on which the spacing and binding depend. The sheets' mixing of states and screening of each other are left out, as are excitons, and an alloy is one ordered cell. All is in VASP, without spin polarisation.", "check_against_measurements": {"summary": "Five measured barriers for electrons, all between dichalcogenides of Mo, W or Pt, were missed by 0.07 eV on average, and the difference between two that share a sheet by 0.13 eV, against 0.29 for predicting no change. Three are differences of excitons' energies that neglect their binding, so are probably too small (Baranowski 2017, Catanzaro 2023, Zhao 2024), one is converted from a valence offset (Li 2021, with Goryca 2019's gaps), and the only one from tunnelling spectra was missed by 0.26 eV (Zhang 2025). No polar sheet, no sheet of Zr, Hf or Pd, and no gap or binding energy was checked.", "properties": {"barrier for electrons": {"bar": "missed, with only five measured junctions and four independent changes, where it asks for six of each (their error in a change was 0.13 eV, against 0.29 for predicting none)", "least_change_taken_as_resolved": "0.3 eV"}}, "failed": {"barrier for holes": "an error in a change of 1.12 eV, against a bar of 0.35 and 1.07 for predicting no change, mostly through three doubtful measurements among nine"}}, "caution": "Some of these results are doubtful; see the notes after them.", "first": {"name": "WSeTe", "formula": "WTeSe", "structure_type": "trigonal prisms, like MoS₂", "edges_against_the_facing_vacuum_eV": {"r2SCAN": {"valence": -4.731, "conduction": -3.255}, "HSE06": {"valence": -4.903, "conduction": -3.104}, "HSE06_with_spin_orbit_shift": {"valence": -4.648, "conduction": -3.154}}, "edges_in_this_cell's_zone": ["K", "K"], "gap_eV": 1.493, "least_direct_gap_eV": 1.493, "vacuum_rise_from_far_to_facing_side_eV": -0.772, "before_relaxing": {"symbols": ["Se", "W", "Te"], "cell": [[3.3667, 0.0, 0.0], [-1.68335, 2.915648, 0.0], [0.0, 0.0, 17.626594]], "positions": [[-0.0, 1.943765, 7.0], [0.0, 0.0, 8.681272], [-0.0, 1.943765, 10.626594]]}, "relaxed": {"symbols": ["Se", "W", "Te"], "cell": [[3.420132, 0.0, 0.0], [-1.710066, 2.961921, 0.0], [0.0, 0.0, 17.471381]], "positions": [[-0.0, 1.974614, 7.0], [-0.0, 0.0, 8.614194], [-0.0, 1.974614, 10.471381]]}}, "second": {"name": "PtTeS", "formula": "PtTeS", "structure_type": "octahedra, like CdI₂", "edges_against_the_facing_vacuum_eV": {"r2SCAN": {"valence": -6.576, "conduction": -5.498}, "HSE06": {"valence": -6.78, "conduction": -5.339}, "HSE06_with_spin_orbit_shift": {"valence": -6.597, "conduction": -5.367}}, "edges_in_this_cell's_zone": ["Γ", "K"], "gap_eV": 1.23, "least_direct_gap_eV": 1.786, "vacuum_rise_from_far_to_facing_side_eV": 1.621, "before_relaxing": {"symbols": ["S", "Pt", "Te"], "cell": [[3.4463, 0.0, 0.0], [-1.72315, 2.984583, 0.0], [0.0, 0.0, 17.243592]], "positions": [[-0.0, 1.989722, 7.0], [0.0, 0.0, 8.359818], [1.72315, 0.994861, 10.243592]]}, "relaxed": {"symbols": ["S", "Pt", "Te"], "cell": [[3.755893, 0.0, 0.0], [-1.877947, 3.252699, 0.0], [0.0, 0.0, 16.6527]], "positions": [[-0.0, 2.168466, 7.0], [-0.0, 0.0, 8.208981], [1.877947, 1.084233, 9.6527]]}}, "alignment": "type III, with the conduction edge of PtTeS 0.09 eV below the valence edge of WSeTe", "barriers_from_first_into_second_eV": {"electron": -1.58, "hole": 1.316}, "stack": {"principal_strains": [[-0.0156, -0.0156], [0.0164, 0.0164]], "spacing_A": 3.526, "rigid_binding_meV_per_A2": 17.71, "rise_of_second_sheet_by_the_dipole_eV": 0.633, "before_relaxing": {"symbols": ["Se", "W", "Te", "Se", "W", "Te", "Se", "W", "Te", "Se", "W", "Te", "Se", "W", "Te", "Se", "W", "Te", "Se", "W", "Te", "Se", "W", "Te", "Se", "W", "Te", "S", "Pt", "Te", "S", "Pt", "Te", "S", "Pt", "Te", "S", "Pt", "Te", "S", "Pt", "Te", "S", "Pt", "Te", "S", "Pt", "Te"], "cell": [[10.10007, 0.0, 0.0], [-5.050035, 8.746918, 0.0], [0.0, 0.0, 23.616081]], "positions": [[0.0, 1.94376, 7.0], [0.0, 0.0, 8.614194], [0.0, 1.94376, 10.471381], [-1.683345, 4.859399, 7.0], [-1.683345, 2.915639, 8.614194], [-1.683345, 4.859399, 10.471381], [-3.36669, 7.775038, 7.0], [-3.36669, 5.831279, 8.614194], [-3.36669, 7.775038, 10.471381], [3.36669, 1.94376, 7.0], [3.36669, 0.0, 8.614194], [3.36669, 1.94376, 10.471381], [1.683345, 4.859399, 7.0], [1.683345, 2.915639, 8.614194], [1.683345, 4.859399, 10.471381], [0.0, 7.775038, 7.0], [0.0, 5.831279, 8.614194], [0.0, 7.775038, 10.471381], [6.73338, 1.94376, 7.0], [6.73338, 0.0, 8.614194], [6.73338, 1.94376, 10.471381], [5.050035, 4.859399, 7.0], [5.050035, 2.915639, 8.614194], [5.050035, 4.859399, 10.471381], [3.36669, 7.775038, 7.0], [3.36669, 5.831279, 8.614194], [3.36669, 7.775038, 10.471381], [6.081469, 1.00304, 13.963381], [7.524336, 2.669119, 15.172362], [5.360035, 3.08564, 16.616081], [3.195734, 3.502159, 13.963381], [4.638602, 5.168239, 15.172362], [2.4743, 5.584759, 16.616081], [-2.575734, 8.500398, 13.963381], [3.917168, 1.41956, 15.172362], [1.752867, 1.83608, 16.616081], [0.31, 6.001279, 13.963381], [1.752867, 7.667358, 15.172362], [-0.411434, 8.083879, 16.616081], [-0.411434, 2.2526, 13.963381], [1.031434, 3.918679, 15.172362], [-1.132868, 4.335199, 16.616081], [3.917168, 7.250839, 13.963381], [0.31, 0.17, 15.172362], [8.245769, 0.58652, 16.616081], [6.802902, 4.751719, 13.963381], [-1.854301, 6.417799, 15.172362], [6.081468, 6.834319, 16.616081]]}, "relaxed": {"symbols": ["Se", "W", "Te", "Se", "W", "Te", "Se", "W", "Te", "Se", "W", "Te", "Se", "W", "Te", "Se", "W", "Te", "Se", "W", "Te", "Se", "W", "Te", "Se", "W", "Te", "S", "Pt", "Te", "S", "Pt", "Te", "S", "Pt", "Te", "S", "Pt", "Te", "S", "Pt", "Te", "S", "Pt", "Te", "S", "Pt", "Te"], "cell": [[10.10007, 0.0, 0.0], [-5.050035, 8.746918, 0.0], [0.0, 0.0, 23.638197]], "positions": [[0.001398, 1.944622, 7.0], [-0.000195, -0.002555, 8.627875], [0.005115, 1.939003, 10.506812], [-1.682302, 4.860738, 7.003036], [8.418743, 2.918317, 8.633161], [-1.678625, 4.858843, 10.524116], [-3.365384, 7.772718, 7.001578], [-3.366415, 5.828347, 8.637729], [-3.373091, 7.76946, 10.516327], [3.36796, 1.942735, 7.003579], [3.366275, -0.00218, 8.637751], [3.366756, 1.938622, 10.523165], [1.683138, 4.859944, 7.003387], [1.686757, 2.916353, 8.63549], [1.683885, 4.859173, 10.524842], [-0.00101, 7.774462, 7.003215], [0.000931, 5.832282, 8.638992], [-0.00128, 7.77685, 10.525696], [6.732778, 1.945423, 7.002379], [6.729256, 0.002516, 8.634011], [6.738819, 1.94936, 10.517376], [5.049536, 4.858947, 7.004055], [5.049504, 2.916223, 8.639116], [5.047619, 4.860462, 10.524835], [3.364236, 7.774147, 7.000723], [3.365411, 5.830847, 8.637417], [3.361136, 7.781772, 10.510713], [6.077099, 0.999558, 14.043502], [7.523066, 2.670524, 15.226095], [5.359679, 3.085642, 16.638197], [3.198474, 3.503351, 14.040853], [4.638433, 5.167702, 15.229998], [2.47305, 5.584497, 16.634102], [-2.566579, 8.50736, 14.045312], [3.917904, 1.418873, 15.227813], [1.753729, 1.837105, 16.632928], [0.308625, 5.999454, 14.039064], [1.751524, 7.667114, 15.223047], [-0.410897, 8.082954, 16.631798], [-0.419786, 2.2572, 14.054902], [1.030698, 3.920239, 15.224929], [-1.133768, 4.336562, 16.631336], [3.9237, 7.24132, 14.049388], [0.311439, 0.169464, 15.225086], [8.244959, 0.585988, 16.630129], [6.798351, 4.754945, 14.041476], [-1.853042, 6.417684, 15.22249], [6.083125, 6.834153, 16.632628]]}}, "notes_on_the_results": {"warnings": ["Whatever its alignment is said to be, the junction has next to no gap, by HSE06's or r²SCAN's edges or at the k-points of the strained stack. Electrons can then cross between the sheets, which the stack's coarse k-mesh counts badly, so the dipole, the barriers and the type of alignment are unreliable."]}, "run_times": ["r²SCAN+rVV10 relaxation of a free sheet in VASP, on 9×9 k-points (3 atoms): 325 s on 16 vCPUs (Intel Xeon).", "r²SCAN and HSE06 bands of a free sheet in VASP, on 18×18 k-points (3 atoms): 241 s on 16 vCPUs (Intel Xeon).", "r²SCAN bands of a free sheet with spin–orbit coupling in VASP, on 36×36 k-points (3 atoms): 333 s on 16 vCPUs (AMD EPYC).", "r²SCAN+rVV10 relaxation of a free sheet in VASP, on 8×8 k-points (3 atoms): 341 s on 16 vCPUs (Intel Xeon).", "r²SCAN and HSE06 bands of a free sheet in VASP, on 12×12 k-points (3 atoms): 122 s on 16 vCPUs (AMD EPYC).", "r²SCAN bands of a free sheet with spin–orbit coupling in VASP, on 24×24 k-points (3 atoms): 206 s on 16 vCPUs (Intel Xeon).", "r²SCAN+rVV10 search for the stack's spacing in VASP, on 2×2 k-points (48 atoms): 682 s on 16 vCPUs (AMD EPYC).", "r²SCAN+rVV10 relaxation of the stack in VASP, on 2×2 k-points (48 atoms): 1,995 s on 16 vCPUs (AMD EPYC).", "r²SCAN+rVV10 energy and dipole of the stack in VASP, on 2×2 k-points (48 atoms): 2,532 s on 16 vCPUs (AMD EPYC).", "r²SCAN+rVV10 energy and dipole of the stack's lower sheet in VASP, on 2×2 k-points (27 atoms): 377 s on 16 vCPUs (AMD EPYC).", "r²SCAN+rVV10 energy and dipole of the stack's upper sheet in VASP, on 2×2 k-points (21 atoms): 260 s on 16 vCPUs (AMD EPYC)."]}